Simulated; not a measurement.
{"material": "VCoSi on GaN(0001)", "family": "contacts to nitride semiconductors", "design": {"semiconductor": "GaN", "face": "(0001)", "contact": "VCoSi"}, "name": "VCoSi on GaN(0001)", "semiconductor": "GaN", "semiconductor_face": "(0001)", "contact": "VCoSi", "contact_structure": "relaxed from COD 8102916", "contact_space_group": "Pnma", "spin": "none, so any magnetic order is left out", "terminating_element": null, "segregated_element": null, "method": "Periodic cells of alternating semiconductor and contact, each with two interfaces and its own orientation of the contact, which takes the strain. The learned potential PET-MAD chose each cell's endings and arrangement. Our DFT code then relaxed all but the semiconductor's middle in r²SCAN (PAW, 480 eV). A barrier joins r²SCAN's Fermi level to the bulk's HSE06 band edges through the electrostatic potential in that middle, with spin–orbit coupling in the valence edge. It is the named face's, and the interface energy is the mean of that face's and the opposite one's. The interface energy is against the bulk semiconductor and the strained contact, whose strain energy is the learned potential's, at the chemical potentials given, which are in the middle of any range that is left free, and against the pure element for any added atoms. That with no reservoir has each cell at the potentials that favour it least, of those that the two crystals allow. A relaxation has settled once its forces are under 0.12 eV/Å and the next step promises under 0.03 eV, or once they are under 0.35 eV/Å and two steps have gained under 0.03 eV.", "check_against_measurements": {"summary": "This method failed its comparison with measurements on such contacts. Against published electron barriers of 13 contacts on GaN and AlN, it was 1.16 eV off (root mean square), though studies of n-type and p-type layers differ by more than that among themselves. Within one study, the difference between two contacts was 1.00 eV off, which is worse than the 0.42 eV of predicting none. AlGaN₂, BN, most compounds and interface energies are unchecked. That comparison came before the search was made to favour stoichiometric faces, and a rerun of most of its cases was still worse than predicting none. The calculated gaps of GaN and AlN are 3.15 and 5.61 eV, against a measured 3.43 (Liu et al., MRS Proceedings) and 6.02 (Physical Review B 82, 075208, 2010). So these values are this method's, and aren't known to be a real contact's.", "properties": {}}, "notes": ["with one cell, the barrier is that of the arrangement found, and another search could give a different one", "on this polar face the barrier is rough, as the potential's slope in the semiconductor's middle is followed in a straight line to the face", "every interface is clean and at 0 K; the search lets the outer 3 to 4 Å of each crystal mix, which for a reactive metal can take up most or all of the contact, as that may be only 11 Å thick", "the search is short and can miss the lowest arrangement, and the barriers have no image lowering or band bending", "the k-mesh is shifted to leave out the zone's centre, so states at a band's very edge aren't sampled; a negative barrier means that the Fermi level lies in the band, and its size is rough", "VASP supplied the band edges' small steps from the k-mesh to the true extrema, and the spin–orbit shift", "in choosing the cells, any more or less N than a stoichiometric face has was priced at whichever end of the semiconductor's range of chemical potentials favours it least", "the search could add or remove outer atoms, so the element that meets the contact needn't be the one that usually ends this face"], "caution": "Some of these results are doubtful; see the notes after them.", "electron_barrier_eV": 0.27, "hole_barrier_eV": 2.88, "hse06_band_gap_eV": 3.15, "interface_energy_J_per_m2": 2.66, "interface_energy_with_no_reservoir_J_per_m2": 2.91, "values_are": "means over the cells", "cells_without_a_result": 0, "barrier_standard_error_eV": 0.27, "barrier_standard_error_is": "from the 0.27 eV by which such a contact's cells usually scatter", "chemical_potentials_against_the_elements_eV": {"Ga": -0.65, "N": -0.65, "V": -0.55, "Co": -0.55, "Si": -0.55}, "cells": [{"contact_face": "(100)", "contact_strains_percent": [4.7, -5.8], "area_angstrom2": 70.4, "formula": "Co30Ga72N72Si32V33", "electron_barrier_eV": 0.27, "hole_barrier_eV": 2.88, "interface_energy_J_per_m2": 2.66, "rough_electron_barrier_at_the_opposite_face_eV": 0.44, "k_mesh": [4, 2, 1], "largest_force_eV_per_angstrom": 0.097, "relaxation_settled": true, "thickest_mixed_layer_angstrom": 0.0, "contact_atoms": 95, "contact_atoms_over_3.6_angstrom_from_the_semiconductors": 68, "structure_from_the_learned_potential": {"lattice_angstrom": [[6.377, 0.0, 0.0], [0.0, 11.045, 0.0], [-0.598, -0.672, 39.795]], "species": ["V", "V", "V", "V", "V", "V", "Co", "Co", "Co", "Si", "Si", "Si", "Si", "Si", "Si", "Co", "Co", "V", "Co", "V", "V", "V", "V", "V", "Si", "N", "N", "N", "N", "N", "N", "N", "N", "Ga", "Ga", "Ga", "Ga", "Ga", "Ga", "Ga", "Ga", "N", "N", "N", "N", "N", "N", "N", "N", "Ga", "Ga", "Ga", "Ga", "Ga", "Ga", "Ga", "Ga", "N", "N", "N", "N", "N", "N", "N", "N", "Ga", "Ga", "Ga", "Ga", "Ga", "Ga", "Ga", "Ga", "N", "N", "N", "N", "N", "N", "N", "N", "Ga", "Ga", "Ga", "Ga", "Ga", "Ga", "Ga", "Ga", "N", "N", "N", "N", "N", "N", "N", "N", "Ga", "Ga", "Ga", "Ga", "Ga", "Ga", "Ga", "Ga", "N", "N", "N", "N", "N", "N", "N", "N", "Ga", "Ga", "Ga", "Ga", "Ga", "Ga", "Ga", "Ga", "N", "N", "N", "N", "N", "N", "N", "N", "Ga", "Ga", "Ga", "Ga", "Ga", "Ga", "Ga", "Ga", "Ga", "N", "N", "N", "N", "N", "Ga", "Ga", "N", "Ga", "Ga", "Ga", "N", "Ga", "N", "Ga", "N", "N", "N", "Ga", "N", "Ga", "Ga", "N", "Ga", "N", "N", "Ga", "Ga", "Ga", "Ga", "N", "V", "V", "V", "Si", "Co", "Co", "Co", "Si", "Si", "Si", "Si", "Si", "Si", "Co", "Co", "Co", "V", "V", "V", "V", "V", "V", "Co", "Co", "Co", "Si", "Si", "Si", "Si", "Si", "Si", "Co", "Co", "Co", "V", "V", "V", "V", "V", "V", "Co", "Co", "Co", "Si", "Si", "Si", "Si", "Si", "Si", "Co", "Co", "Co", "V", "V", "V", "V", "V", "V", "Co", "Co", "Co", "Si", "Si", "Si", "Si", "Si", "Si", "Co", "Co", "Co"], "cartesian_positions_angstrom": [[3.416, 2.758, -15.617], [3.402, 6.383, -15.655], [3.402, 10.163, -15.655], [5.768, 4.706, -15.542], [5.749, 0.804, -15.533], [5.674, 8.279, -15.494], [1.716, 8.282, -14.875], [1.702, 4.532, -14.554], [1.684, 0.988, -14.52], [0.328, 2.761, -14.034], [0.724, 6.502, -14.118], [0.718, 10.054, -14.108], [3.651, 8.264, -13.898], [3.915, 4.429, -13.898], [3.879, 1.09, -13.893], [4.921, 6.414, -13.574], [4.905, 10.134, -13.567], [2.307, 2.82, -12.683], [4.868, 2.741, -12.684], [2.757, 10.434, -12.597], [2.736, 6.068, -12.584], [6.174, 0.634, -12.575], [6.249, 4.864, -12.562], [1.557, 8.266, -12.381], [5.386, 8.272, -12.326], [1.692, 2.761, -10.802], [3.124, 10.966, -10.747], [3.142, 5.594, -10.732], [4.8, 2.759, -10.723], [6.358, 0.091, -10.715], [6.36, 5.441, -10.712], [4.862, 8.276, -10.61], [1.574, 8.283, -10.511], [3.242, 1.783, -10.097], [4.707, 4.586, -10.085], [4.779, 10.156, -10.076], [1.615, 4.579, -10.064], [0.048, 1.936, -10.056], [3.234, 7.397, -9.996], [1.517, 10.163, -9.993], [0.02, 7.251, -9.96], [3.201, 1.824, -8.15], [4.763, 4.604, -8.139], [4.784, 10.136, -8.13], [1.601, 4.594, -8.132], [0.021, 1.867, -8.126], [3.207, 7.374, -8.082], [1.575, 10.14, -8.081], [6.382, 7.332, -8.053], [4.783, 2.765, -7.474], [1.621, 2.756, -7.46], [1.598, 8.286, -7.44], [3.191, 11.047, -7.451], [3.188, 5.525, -7.449], [6.363, 0.027, -7.447], [4.798, 8.298, -7.435], [6.369, 5.488, -7.441], [-0.004, 0.009, -5.514], [3.189, 11.046, -5.516], [1.603, 2.76, -5.523], [6.376, 5.51, -5.51], [4.783, 2.761, -5.532], [3.188, 5.522, -5.515], [1.596, 8.286, -5.507], [4.787, 8.289, -5.505], [4.784, 10.13, -4.856], [1.592, 10.128, -4.861], [6.379, 1.848, -4.863], [4.78, 4.598, -4.859], [3.194, 1.841, -4.861], [1.597, 4.599, -4.858], [6.38, 7.36, -4.86], [3.191, 7.366, -4.858], [4.783, 10.125, -2.917], [1.594, 10.125, -2.917], [6.377, 1.841, -2.917], [4.783, 4.602, -2.917], [3.188, 1.841, -2.917], [1.594, 4.602, -2.917], [6.377, 7.363, -2.917], [3.188, 7.363, -2.917], [0.0, 0.0, -2.277], [3.188, 11.045, -2.277], [1.594, 2.761, -2.277], [6.377, 5.522, -2.277], [4.783, 2.761, -2.277], [3.188, 5.522, -2.277], [1.594, 8.284, -2.277], [4.783, 8.284, -2.277], [0.0, 0.0, -0.32], [3.188, 11.045, -0.32], [1.594, 2.761, -0.32], [6.377, 5.522, -0.32], [4.783, 2.761, -0.32], [3.188, 5.522, -0.32], [1.594, 8.284, -0.32], [4.783, 8.284, -0.32], [4.783, 10.125, 0.32], [1.594, 10.125, 0.32], [6.377, 1.841, 0.32], [4.783, 4.602, 0.32], [3.188, 1.841, 0.32], [1.594, 4.602, 0.32], [6.377, 7.363, 0.32], [3.188, 7.363, 0.32], [4.783, 10.125, 2.277], [1.594, 10.125, 2.277], [6.377, 1.841, 2.277], [4.783, 4.602, 2.277], [3.188, 1.841, 2.277], [1.594, 4.602, 2.277], [6.377, 7.363, 2.277], [3.188, 7.363, 2.277], [0.0, 0.0, 2.917], [3.188, 11.045, 2.917], [1.594, 2.761, 2.917], [6.377, 5.522, 2.917], [4.783, 2.761, 2.917], [3.188, 5.522, 2.917], [1.594, 8.284, 2.917], [4.783, 8.284, 2.917], [-0.004, -0.002, 4.882], [3.194, 11.044, 4.881], [1.593, 2.757, 4.877], [6.377, 5.519, 4.884], [4.78, 2.764, 4.908], [3.178, 5.525, 4.884], [1.598, 8.289, 4.884], [4.779, 8.282, 4.875], [4.784, 10.115, 5.514], [1.597, 10.133, 5.506], [6.391, 1.83, 5.487], [4.775, 4.626, 5.484], [3.172, 1.829, 5.487], [1.592, 4.591, 5.508], [6.376, 7.371, 5.489], [3.191, 7.368, 5.51], [4.805, 8.264, 8.122], [0.001, 7.365, 7.442], [1.598, 10.17, 7.465], [3.178, 1.841, 7.488], [0.004, 1.846, 7.488], [1.584, 4.561, 7.466], [3.13, 5.523, 8.101], [4.778, 2.764, 7.829], [4.786, 10.104, 7.479], [1.584, 8.317, 8.041], [-0.017, 0.001, 8.118], [3.214, -0.003, 8.124], [3.193, 7.362, 7.485], [0.022, 5.536, 8.067], [4.762, 4.618, 7.501], [1.592, 2.746, 8.189], [1.578, 8.362, 9.965], [3.261, 0.002, 10.06], [-0.051, 0.01, 10.053], [3.103, 7.43, 10.618], [6.399, 5.529, 9.975], [4.805, 10.073, 10.768], [4.767, 4.886, 10.679], [1.59, 2.677, 10.128], [1.581, 10.196, 10.678], [4.839, 8.213, 10.141], [3.056, 5.512, 10.074], [0.171, 7.325, 10.788], [1.442, 4.484, 10.85], [3.038, 1.684, 11.027], [0.16, 1.675, 11.066], [4.766, 2.758, 10.955], [3.11, 5.707, 12.52], [4.721, 7.909, 12.548], [4.991, 3.493, 12.668], [2.605, 9.367, 12.814], [1.388, 0.27, 12.975], [0.924, 7.67, 13.291], [1.004, 3.989, 13.217], [-0.157, 9.677, 13.406], [6.156, 5.778, 13.335], [0.144, 1.952, 13.742], [3.366, 0.372, 13.923], [3.048, 3.848, 14.039], [2.966, 7.521, 14.195], [4.301, 5.738, 14.568], [4.21, 9.43, 14.558], [4.394, 2.145, 14.564], [1.762, 9.559, 15.247], [1.728, 5.646, 15.222], [1.944, 2.053, 15.352], [5.985, 0.169, 15.403], [5.954, 7.635, 15.293], [5.999, 4.004, 15.417], [3.559, 0.252, 16.194], [3.564, 3.934, 16.233], [3.547, 7.591, 16.288], [4.676, 9.444, 16.733], [4.713, 2.086, 16.751], [4.703, 5.773, 16.764], [1.5, 0.245, 16.985], [1.502, 3.911, 16.987], [1.456, 7.608, 16.898], [0.357, 9.446, 17.48], [0.381, 2.081, 17.507], [0.377, 5.767, 17.492], [2.757, 9.437, 18.251], [2.791, 2.079, 18.256], [2.759, 5.776, 18.253], [5.093, 0.24, 18.412], [5.099, 3.923, 18.42], [5.094, 7.616, 18.429], [1.118, 0.249, 19.177], [1.119, 3.915, 19.18], [1.117, 7.609, 19.138], [-0.001, 9.456, 19.695], [-0.011, 2.081, 19.712], [0.0, 5.762, 19.7], [3.184, 0.256, 19.928], [3.184, 3.909, 19.928], [3.16, 7.608, 19.929], [4.301, 9.451, 20.426], [4.31, 2.082, 20.478], [4.301, 5.762, 20.425], [1.902, 9.516, 21.215], [1.89, 2.078, 21.246], [1.906, 5.698, 21.215], [5.983, 0.247, 21.395], [5.981, 3.917, 21.389], [5.972, 7.61, 21.34], [3.552, 0.243, 22.142], [3.556, 3.92, 22.14], [3.576, 7.604, 22.109], [4.692, 9.427, 22.609], [4.703, 2.081, 22.679], [4.693, 5.784, 22.606], [1.489, 0.28, 22.981], [1.489, 3.884, 22.966], [1.524, 7.61, 22.785], [0.375, 9.458, 23.407], [0.327, 2.081, 23.568], [0.379, 5.76, 23.398]]}, "structure_relaxed_in_r2scan": {"lattice_angstrom": [[6.377, 0.0, 0.0], [0.0, 11.045, 0.0], [-0.552, -0.67, 39.831]], "species": ["V", "V", "V", "V", "V", "V", "Co", "Co", "Co", "Si", "Si", "Si", "Si", "Si", "Si", "Co", "Co", "V", "Co", "V", "V", "V", "V", "V", "Si", "N", "N", "N", "N", "N", "N", "N", "N", "Ga", "Ga", "Ga", "Ga", "Ga", "Ga", "Ga", "Ga", "N", "N", "N", "N", "N", "N", "N", "N", "Ga", "Ga", "Ga", "Ga", "Ga", "Ga", "Ga", "Ga", "N", "N", "N", "N", "N", "N", "N", "N", "Ga", "Ga", "Ga", "Ga", "Ga", "Ga", "Ga", "Ga", "N", "N", "N", "N", "N", "N", "N", "N", "Ga", "Ga", "Ga", "Ga", "Ga", "Ga", "Ga", "Ga", "N", "N", "N", "N", "N", "N", "N", "N", "Ga", "Ga", "Ga", "Ga", "Ga", "Ga", "Ga", "Ga", "N", "N", "N", "N", "N", "N", "N", "N", "Ga", "Ga", "Ga", "Ga", "Ga", "Ga", "Ga", "Ga", "N", "N", "N", "N", "N", "N", "N", "N", "Ga", "Ga", "Ga", "Ga", "Ga", "Ga", "Ga", "Ga", "Ga", "N", "N", "N", "N", "N", "Ga", "Ga", "N", "Ga", "Ga", "Ga", "N", "Ga", "N", "Ga", "N", "N", "N", "Ga", "N", "Ga", "Ga", "N", "Ga", "N", "N", "Ga", "Ga", "Ga", "Ga", "N", "V", "V", "V", "Si", "Co", "Co", "Co", "Si", "Si", "Si", "Si", "Si", "Si", "Co", "Co", "Co", "V", "V", "V", "V", "V", "V", "Co", "Co", "Co", "Si", "Si", "Si", "Si", "Si", "Si", "Co", "Co", "Co", "V", "V", "V", "V", "V", "V", "Co", "Co", "Co", "Si", "Si", "Si", "Si", "Si", "Si", "Co", "Co", "Co", "V", "V", "V", "V", "V", "V", "Co", "Co", "Co", "Si", "Si", "Si", "Si", "Si", "Si", "Co", "Co", "Co"], "cartesian_positions_angstrom": [[3.33, 2.766, -15.634], [3.329, 6.413, -15.666], [3.343, 10.137, -15.668], [5.748, 4.687, -15.521], [5.711, 0.849, -15.503], [5.626, 8.291, -15.482], [1.712, 8.292, -14.837], [1.682, 4.594, -14.643], [1.639, 0.942, -14.522], [0.408, 2.781, -14.007], [0.676, 6.534, -14.111], [0.652, 10.023, -14.07], [3.632, 8.25, -13.855], [3.853, 4.458, -13.938], [3.798, 1.095, -13.921], [4.887, 6.399, -13.563], [4.841, 10.161, -13.558], [2.344, 2.883, -12.631], [4.835, 2.753, -12.782], [2.731, 10.391, -12.623], [2.688, 6.066, -12.6], [6.084, 0.64, -12.585], [6.222, 4.875, -12.577], [1.554, 8.268, -12.3], [5.422, 8.29, -12.344], [1.696, 2.758, -10.76], [3.114, 10.968, -10.741], [3.134, 5.587, -10.717], [4.802, 2.76, -10.768], [6.344, 0.106, -10.702], [6.349, 5.438, -10.69], [4.871, 8.281, -10.605], [1.583, 8.284, -10.452], [3.255, 1.775, -10.11], [4.694, 4.578, -10.1], [4.769, 10.159, -10.089], [1.606, 4.585, -10.08], [0.042, 1.948, -10.067], [3.251, 7.385, -10.013], [1.511, 10.183, -10.002], [0.008, 7.25, -9.964], [3.205, 1.825, -8.137], [4.763, 4.599, -8.126], [4.781, 10.134, -8.113], [1.599, 4.594, -8.112], [0.017, 1.866, -8.112], [3.21, 7.37, -8.069], [1.572, 10.141, -8.065], [6.381, 7.33, -8.039], [4.783, 2.763, -7.478], [1.62, 2.757, -7.472], [1.6, 8.284, -7.457], [3.188, 11.045, -7.46], [3.186, 5.522, -7.458], [6.359, 0.026, -7.456], [4.797, 8.296, -7.444], [6.37, 5.484, -7.451], [-0.005, 0.01, -5.506], [3.188, 11.047, -5.508], [1.603, 2.76, -5.516], [6.376, 5.511, -5.502], [4.783, 2.762, -5.52], [3.188, 5.524, -5.506], [1.596, 8.287, -5.504], [4.788, 8.291, -5.497], [4.782, 10.13, -4.865], [1.591, 10.128, -4.872], [6.38, 1.848, -4.872], [4.779, 4.599, -4.867], [3.193, 1.841, -4.87], [1.597, 4.599, -4.868], [6.381, 7.36, -4.871], [3.191, 7.367, -4.869], [4.783, 10.125, -2.917], [1.594, 10.125, -2.917], [6.377, 1.841, -2.917], [4.783, 4.602, -2.917], [3.188, 1.841, -2.917], [1.594, 4.602, -2.917], [6.377, 7.363, -2.917], [3.188, 7.363, -2.917], [0.0, 0.0, -2.277], [3.188, 11.045, -2.277], [1.594, 2.761, -2.277], [6.377, 5.522, -2.277], [4.783, 2.761, -2.277], [3.188, 5.522, -2.277], [1.594, 8.284, -2.277], [4.783, 8.284, -2.277], [0.0, 0.0, -0.32], [3.188, 11.045, -0.32], [1.594, 2.761, -0.32], [6.377, 5.522, -0.32], [4.783, 2.761, -0.32], [3.188, 5.522, -0.32], [1.594, 8.284, -0.32], [4.783, 8.284, -0.32], [4.783, 10.125, 0.32], [1.594, 10.125, 0.32], [6.377, 1.841, 0.32], [4.783, 4.602, 0.32], [3.188, 1.841, 0.32], [1.594, 4.602, 0.32], [6.377, 7.363, 0.32], [3.188, 7.363, 0.32], [4.783, 10.125, 2.277], [1.594, 10.125, 2.277], [6.377, 1.841, 2.277], [4.783, 4.602, 2.277], [3.188, 1.841, 2.277], [1.594, 4.602, 2.277], [6.377, 7.363, 2.277], [3.188, 7.363, 2.277], [0.0, 0.0, 2.917], [3.188, 11.045, 2.917], [1.594, 2.761, 2.917], [6.377, 5.522, 2.917], [4.783, 2.761, 2.917], [3.188, 5.522, 2.917], [1.594, 8.284, 2.917], [4.783, 8.284, 2.917], [-0.006, 0.001, 4.871], [3.192, 11.046, 4.871], [1.593, 2.751, 4.872], [6.376, 5.514, 4.876], [4.78, 2.763, 4.89], [3.181, 5.52, 4.875], [1.598, 8.288, 4.871], [4.778, 8.278, 4.862], [4.781, 10.112, 5.513], [1.593, 10.134, 5.51], [6.383, 1.832, 5.504], [4.774, 4.614, 5.501], [3.178, 1.831, 5.505], [1.594, 4.586, 5.514], [6.375, 7.367, 5.491], [3.19, 7.363, 5.515], [4.804, 8.255, 8.126], [0.003, 7.357, 7.426], [1.59, 10.162, 7.45], [3.184, 1.835, 7.485], [-0.004, 1.841, 7.485], [1.591, 4.555, 7.457], [3.13, 5.516, 8.126], [4.777, 2.757, 7.921], [4.78, 10.091, 7.455], [1.583, 8.312, 8.048], [-0.03, -0.012, 8.129], [3.211, -0.017, 8.133], [3.191, 7.35, 7.471], [0.029, 5.529, 8.073], [4.762, 4.609, 7.497], [1.591, 2.735, 8.198], [1.586, 8.357, 9.954], [3.245, -0.025, 10.043], [-0.077, -0.015, 10.042], [3.112, 7.423, 10.622], [6.424, 5.511, 9.968], [4.785, 10.038, 10.798], [4.789, 4.844, 10.651], [1.59, 2.661, 10.115], [1.559, 10.195, 10.706], [4.848, 8.183, 10.09], [3.06, 5.494, 10.09], [0.178, 7.314, 10.789], [1.452, 4.451, 10.881], [3.032, 1.657, 11.036], [0.172, 1.646, 11.093], [4.77, 2.753, 10.921], [3.188, 5.678, 12.522], [4.711, 7.953, 12.485], [4.995, 3.512, 12.677], [2.664, 9.416, 12.818], [1.392, 0.274, 12.94], [0.993, 7.629, 13.212], [0.981, 4.051, 13.227], [-0.117, 9.62, 13.402], [6.11, 5.825, 13.379], [0.181, 1.985, 13.747], [3.35, 0.412, 13.945], [3.016, 3.825, 14.037], [2.99, 7.547, 14.173], [4.254, 5.744, 14.567], [4.244, 9.46, 14.561], [4.429, 2.18, 14.557], [1.798, 9.556, 15.238], [1.702, 5.694, 15.208], [1.971, 2.065, 15.358], [5.975, 0.14, 15.362], [5.923, 7.642, 15.325], [5.996, 4.033, 15.435], [3.566, 0.255, 16.186], [3.569, 3.959, 16.221], [3.538, 7.592, 16.257], [4.669, 9.448, 16.755], [4.707, 2.096, 16.753], [4.694, 5.787, 16.799], [1.484, 0.258, 16.968], [1.511, 3.936, 16.989], [1.451, 7.615, 16.91], [0.356, 9.457, 17.499], [0.379, 2.103, 17.527], [0.365, 5.776, 17.525], [2.745, 9.439, 18.256], [2.784, 2.092, 18.264], [2.743, 5.798, 18.268], [5.109, 0.259, 18.425], [5.114, 3.918, 18.442], [5.104, 7.632, 18.444], [1.125, 0.256, 19.166], [1.125, 3.93, 19.182], [1.118, 7.623, 19.146], [0.003, 9.469, 19.724], [0.0, 2.088, 19.74], [0.002, 5.775, 19.732], [3.186, 0.262, 19.931], [3.188, 3.922, 19.938], [3.17, 7.622, 19.94], [4.307, 9.469, 20.476], [4.315, 2.089, 20.517], [4.306, 5.771, 20.479], [1.918, 9.519, 21.242], [1.911, 2.077, 21.266], [1.925, 5.731, 21.236], [5.972, 0.258, 21.424], [5.954, 3.928, 21.407], [5.945, 7.622, 21.371], [3.552, 0.248, 22.153], [3.555, 3.935, 22.15], [3.56, 7.62, 22.122], [4.699, 9.443, 22.665], [4.69, 2.091, 22.726], [4.692, 5.795, 22.666], [1.487, 0.273, 23.003], [1.48, 3.906, 22.947], [1.498, 7.624, 22.821], [0.372, 9.472, 23.496], [0.338, 2.087, 23.59], [0.378, 5.773, 23.462]]}}], "notes_on_the_results": {"notes": ["at electron barriers under 0.29 eV the Fermi level is inside r²SCAN's own conduction band, whose electrons may hold the barrier up", "the search could add or remove atoms at the chemical potentials given, as if from a reservoir, and the interface energy includes what that gained; had the two crystals been their only source, with pure elements left over, the same cells would give 2.91 J/m², or less if those elements reacted in turn"]}, "run_times": ["structure search with the learned potential PET-MAD, 2 runs (107 to 239 atoms): 556 to 1,158 s each on 16 vCPUs (AMD EPYC, Intel Xeon).", "r²SCAN relaxation in our DFT code (239 atoms): 1,160 s on 16 vCPUs (Intel Xeon).", "r²SCAN single point in our DFT code (239 atoms): 4,241 s on 16 vCPUs (Intel Xeon)."]}